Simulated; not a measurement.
{"reaction": "Cu(acac) → Cu + acac", "what": "Loss of acac from (acetylacetonato)copper as a radical, in the gas", "ligands": {"acac": "acetylacetonato"}, "about": "Each species is calculated as one uncharged molecule in vacuum, in its lowest form found, whatever its form in a real solid, liquid or vapour. Molecules are chosen to fill series, and some have never been made.", "series": ["Loss of acac from M(acac) as a radical, in the gas", "Loss of X from CuX as a radical, in the gas"], "method": {"program": "The DFT code, in Gaussian basis sets, with all electrons and scalar relativity (X2C).", "structures": "Shapes, conformers and spins were searched with the learned potential OrbMol-v2. The lowest few of each spin were then relaxed in PBE0-D3(BJ), which also gave the harmonic vibrations. That used x2c-TZVPPall on C and H, and the energies' basis on other atoms.", "energies": "Single points on those structures, each with a search for lower electronic states, in x2c-TZVPPall (quadruple zeta from K on) with added diffuse functions, and with no counterpoise correction. Open shells are unrestricted, and so is a singlet where that lowers it. Each species has the spin that is lowest in ωB97M-V, which is the main method. ωB97M(2) is a double hybrid. Its second-order term can fail badly for a partly filled d shell, above all in the first row.", "CCSD(T)": "On restricted Hartree–Fock orbitals, in x2c-TZVPPall, plus MP2's change on going to x2c-QZVPPall with added diffuse functions. Hf to Hg instead have cc-pwCVTZ-PP and cc-pwCVQZ-PP, with core potentials. The valence is correlated, with any shells just under it, and the rest is frozen. It isn't extrapolated to a complete basis. Where CCSD(T)'s reference wasn't Hartree–Fock's lowest determinant, both runs of MP2 kept that reference, by maximum overlap. ", "thermal_terms": "An ideal gas at 1 bar, of rigid rotors with PBE0-D3(BJ)'s unscaled harmonic vibrations. The entropy of modes under about 100 cm⁻¹ is damped by Grimme's formula. Only one conformer counts, so entropies and free energies of floppy molecules are rough. All the methods share these terms, and the spin–orbit shift.", "charges_and_bond_orders": "Intrinsic charges and spin populations come from the DFT code's own form of intrinsic atomic orbitals, and bond orders are Wiberg–Mayer indices in similar orbitals.", "spin_orbit_coupling": "Only degenerate radicals' first-order lowering is counted, from their PBE0 orbitals, or for a free atom from the DFT code's built-in PBE atom."}, "check_against_measurements": "This reaction counts as unchecked, as the check had too few cases like it. On 30 measured transition metals' bond enthalpies (nearly all to F, Cl or methyl, and none of them to Zr or Hf), ωB97M-V is off by a mean of 18 kJ/mol (4.8%), and passes the marks that were set beforehand.", "check_of_the_search": "Of 139 random reactions that were searched again, with 2.5 times the effort and other random starts, 0 of 263 species and 2 of 32 saddles came out over 4 kJ/mol lower. The largest fall in a barrier was 41 kJ/mol (13%). The reaction enthalpies moved by a mean of 0.1 kJ/mol (0.04%). That leaves out 1 whose repeat hadn't ended.", "doubts": ["Some of these results are doubtful; see the notes after them."], "products_less_reactants": {"enthalpy_at_298_K_kJ_per_mol": {"ωB97M-V": 333.5, "PBE0-D3(BJ)": 316.8, "r²SCAN-D4": 342.8, "ωB97M(2)": 350.6, "CCSD(T)": 353.7}, "agreement": "The 5 values agree on its sign. They span 37 kJ/mol, or 11% of ωB97M-V's.", "its_parts_kJ_per_mol": {"ωB97M-V electronic energy": 339.6, "spin–orbit shift": 0.0, "PBE0-D3(BJ) zero-point energy": -9.8, "heating to 298 K": 3.7}, "PBE0-D3(BJ)_entropy_at_298_K_J_per_mol_K": 150, "ωB97M-V_Gibbs_energy_at_1_bar_kJ_per_mol": {"298 K": 289, "500 K": 258, "700 K": 227}, "D3(BJ)_dispersion's_part_of_PBE0's_value_kJ_per_mol": 7.3}, "the_broken_bond_in_PBE0-D3(BJ)": {"ligand": "acac", "binds": "by 2 of its 2 possible donor atoms", "distances_Å": {"Cu–O": [1.877, 1.877]}, "sum_of_those_bonds'_orders": 0.59, "ligand's_intrinsic_charge_e": -0.72, "ligand's_Bader_charge_e": -0.69, "electronic_energy_to_part_the_unrelaxed_fragments_kJ_per_mol": 387, "their_relaxation_afterwards_kJ_per_mol": {"the rest": 0, "the ligand": -65}}, "ceilings_on_the_rate": {"method": "A rough ceiling, as no path was searched: the equilibrium constant, times the rate at which the two products would rejoin if every collision of hard spheres 5 Å across did so, and at most kT/h. A barrier to rejoining, a change of spin or the need to line up makes the real rate lower, perhaps by powers of ten. It's the forward rate alone, in the high-pressure limit, so a small molecule at a reactor's pressure can be far slower, and a surface far faster. The rates aren't checked against measurements, and an error of 10 kJ/mol changes one 8-fold at 300 °C. The methods share their entropies, whose error can be tenfold too, and isn't in the spread.", "200 °C": {"log10_of_the_rate_per_s": {"ωB97M-V": -19.1, "PBE0-D3(BJ)": -17.3, "r²SCAN-D4": -20.2, "ωB97M(2)": -21.0, "CCSD(T)": -21.4}, "spread_across_methods_in_powers_of_ten": 4.1, "in_ωB97M-V": {"set_by": "the products' parting", "ΔH_kJ_per_mol": 334, "log10_of_the_prefactor_of_exp(−ΔH/RT)_per_s": 17.7}}, "300 °C": {"log10_of_the_rate_per_s": {"ωB97M-V": -12.7, "PBE0-D3(BJ)": -11.2, "r²SCAN-D4": -13.6, "ωB97M(2)": -14.3, "CCSD(T)": -14.6}, "spread_across_methods_in_powers_of_ten": 3.4, "in_ωB97M-V": {"set_by": "the products' parting", "ΔH_kJ_per_mol": 334, "log10_of_the_prefactor_of_exp(−ΔH/RT)_per_s": 17.7}}, "400 °C": {"log10_of_the_rate_per_s": {"ωB97M-V": -8.2, "PBE0-D3(BJ)": -7.0, "r²SCAN-D4": -9.0, "ωB97M(2)": -9.6, "CCSD(T)": -9.8}, "spread_across_methods_in_powers_of_ten": 2.9, "in_ωB97M-V": {"set_by": "the products' parting", "ΔH_kJ_per_mol": 334, "log10_of_the_prefactor_of_exp(−ΔH/RT)_per_s": 17.7}}}, "species": [{"species": "Cu(acac)", "name": "(acetylacetonato)copper", "formula": "C5H7CuO2", "spin": "singlet", "spins_tried": ["singlet", "triplet"], "starts_relaxed": {"by the learned potential": 30, "by DFT, until clearly higher": 2}, "in_PBE0-D3(BJ)": {"bonds_to_the_centre": [{"ligand": "acac", "count": 1, "binds": "by 2 of its 2 possible donor atoms", "distances_Å": {"Cu–O": [1.877, 1.877]}, "sum_of_those_bonds'_orders": 0.59, "ligand's_intrinsic_charge_e": -0.72}], "angles_degrees": {"O–Cu–O": [115]}, "centre's_charge_e": {"intrinsic": 0.71, "Bader": 0.69}, "dipole_moment_D": 0.89, "highest_filled_level_eV": -5.9, "orbital_gap_eV": 4.65, "zero_point_energy_kJ_per_mol": 295.5, "entropy_at_298_K_J_per_mol_K": 389, "strongest_harmonic_infrared_bands_[cm⁻¹,km/mol]": [[1438, 440], [1470, 78], [1496, 187], [1552, 335], [1607, 384]], "atoms_Å": "Cu 0.000 0.000 0.000; C -3.545 -0.303 1.868; C -2.378 0.107 1.014; O -1.358 -0.647 1.123; C -2.526 1.251 0.203; C -1.638 1.881 -0.692; C -2.121 3.107 -1.413; O -0.445 1.539 -0.979; H -4.401 0.359 1.760; H -3.230 -0.323 2.913; H -3.837 -1.321 1.603; H -3.492 1.729 0.281; H -1.451 3.939 -1.186; H -3.139 3.381 -1.148; H -2.060 2.933 -2.489"}}, {"species": "Cu", "name": "copper atom", "formula": "Cu", "spin": "doublet", "⟨S²⟩_in_ωB97M-V": 0.75, "in_PBE0-D3(BJ)": {"centre's_intrinsic_spin_population": 1.0, "dipole_moment_D": 0.0, "highest_filled_level_eV": -5.53, "orbital_gap_eV": 2.73, "zero_point_energy_kJ_per_mol": 0.0, "entropy_at_298_K_J_per_mol_K": 166, "atoms_Å": "Cu 0.000 0.000 0.000"}}, {"species": "acac", "name": "the neutral radical of the acetylacetonato ligand", "formula": "C5H7O2", "smiles": "CC(=O)C=C(C)[O]", "spin": "doublet", "⟨S²⟩_in_ωB97M-V": 0.77}], "notes_on_the_results": {"doubts": ["The DFT code warned of Cu in CCSD(T) (reference not lowest), so that method's value is less sure."]}, "run_times": ["search over shapes, conformers and spins, with the learned potential OrbMol-v2, 2 runs (14 to 15 atoms): 46 to 49 s each on 4 vCPUs (AMD EPYC).", "PBE0-D3(BJ) relaxations and vibrations, in the DFT code (15 atoms): 197 s on 8 vCPUs (AMD EPYC).", "single points in four functionals, with PBE0's charges and bond orders, in the DFT code (15 atoms): 237 s on 8 vCPUs (AMD EPYC).", "PBE0-D3(BJ) relaxations and vibrations, in the DFT code, 2 runs (1 to 14 atoms): 16 to 62 s each on 4 vCPUs (AMD EPYC).", "single points in four functionals, with PBE0's charges and bond orders, in the DFT code, 2 runs (1 to 14 atoms): 23 to 60 s each on 4 vCPUs (AMD EPYC).", "CCSD(T) in a triple-zeta basis, and MP2 in a quadruple-zeta one, in the DFT code, 2 runs (14 to 15 atoms): 225 to 330 s each on 16 vCPUs (AMD EPYC).", "CCSD(T) in a triple-zeta basis, and MP2 in a quadruple-zeta one, in the DFT code, 2 runs (1 atoms): 8 to 10 s each on 4 vCPUs (AMD EPYC).", "PBE0-D3(BJ) single points of the two unrelaxed fragments, in the DFT code (14 atoms): 15 s on 4 vCPUs (AMD EPYC)."]}